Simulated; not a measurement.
{"formula": "CsNa2CuCl4", "space_group": "Cmcm", "property": "relaxed structure and formation energy", "method": {"name": "r²SCAN+rVV10", "program": "dft"}, "notes": ["A learned potential took the relaxation's first steps, and DFT finished it. No distortion of lower symmetry was looked for, except any that an order of spins or orbitals brings, so the crystal may be unstable against one.", "The hull is built from a list of measured and predicted phases of these elements, in the same method. Most of those were relaxed by a learned potential and then loosely by DFT, which in a few left the potential's cell as it was.", "In our tests the cohesive energies of 22 transition metals missed by 0.4 eV per atom on average, and a compound carries its elements' errors in proportion.", "A label such as Cl1 counts that element's sites, in the structure's order.", "The formation energy is relative to bcc Cs, bcc Na, fcc Cu and Cl₂ molecules.", "Our list of phases has no other structure of this formula, so none was compared.", "r²SCAN binds monovalent Cu in halides too weakly against divalent Cu and the metal, by 0.3 to 0.5 eV for each Cu atom in our tests against measurement. So it makes the real CuCl, CuBr and CuI unstable, and halides with less Cu too stable.", "r²SCAN+rVV10 puts Cu's and Ag's filled d levels too high, so such a compound's gap is typically 1 to 2 eV too narrow, and can close."], "values": {"formation_energy_eV_per_atom": -1.801, "energy_above_hull_meV_per_atom": 30, "cohesive_energy_eV_per_atom": 3.35, "band_gap_eV": 2.92, "gap_is_direct": false, "least_direct_gap_eV": 2.94, "density_g_per_cm3": 3.21, "volume_Å3_per_atom": 24.88, "magnetic_order": "none", "dimensions_of_bonding": 3, "is_polar": false, "nearest_neighbours_Å": {"Cu–Cl": 2.29, "Na–Cl": 2.77, "Cs–Cl": 3.38}, "neighbours": {"Cs": "8 Cl (2 at 3.38, 4 at 3.43 and 2 at 3.79 Å) and 2 Cu at 3.76 Å [1 more Cl at 4.36 Å]", "Na": "6 Cl at 2.77 to 2.85 Å [NaCl₆ octahedron, angles 81 to 101°]", "Cu": "4 Cl (2 at 2.29 and 2 at 2.35 Å) [CuCl₄ tetrahedron, angles 106 to 119°]", "Cl1": "4 Na at 2.81 Å and 2 Cs at 3.79 Å", "Cl2": "2 Cu at 2.35 Å (119° apart), 2 Na at 2.85 Å and 2 Cs at 3.38 Å", "Cl3": "1 Cu at 2.29 Å, 3 Na (1 at 2.77 and 2 at 2.83 Å) and 2 Cs at 3.43 Å"}, "shortest_distances_of_other_pairs_Å": {"Na–Cu": 3.49, "Na–Na": 3.89}, "lowest_mixture_of_other_formulas": [{"formula": "NaCl", "space_group": "Fm-3m", "share_of_atoms": 0.5, "formation_energy_eV_per_atom": -2.147, "structure_is_from": "the Materials Project"}, {"formula": "Cs3Cu3Cl8", "space_group": "C2/c", "share_of_atoms": 0.35, "formation_energy_eV_per_atom": -1.496, "structure_is_by_analogy": true}, {"formula": "CsCl", "space_group": "Pm-3m", "share_of_atoms": 0.1, "formation_energy_eV_per_atom": -2.341, "structure_is_from": "the Materials Project"}, {"formula": "Cu", "share_of_atoms": 0.05}], "energy_above_that_mixture_meV_per_atom": 30}, "structure": {"cell": {"a": 4.043, "b": 14.145, "c": 13.922}, "sites": [["Cs", "4c", 0, 0.1059, 0.25], ["Na", "8f", 0, 0.3716, 0.0499], ["Cu", "4c", 0, 0.8299, 0.25], ["Cl", "4a", 0, 0, 0], ["Cl", "4c", 0, 0.4145, 0.25], ["Cl", "8f", 0, 0.2551, 0.6099]], "relaxed_in": "r²SCAN+rVV10", "before_relaxation": {"source": "a calculated one from the Alexandria database", "space_group": "Cmcm", "cell": {"a": 4.134, "b": 14.373, "c": 14.324}, "sites": [["Cs", "4c", 0, 0.1064, 0.25], ["Na", "8f", 0, 0.3713, 0.0494], ["Cu", "4c", 0, 0.8306, 0.25], ["Cl", "4a", 0, 0, 0], ["Cl", "4c", 0, 0.4133, 0.25], ["Cl", "8f", 0, 0.254, 0.6117]]}}, "notes_on_the_results": {"notes": ["Through its 6 Cl, Na shares edges with 5 Na and 2 Cu, and corners with 3 Na (Na–Cl–Na 155 to 180°) and 1 Cu. Through its 4 Cl, Cu shares edges with 4 Na, and corners with 2 Na and 2 Cu (Cu–Cl–Cu 119°). That count leaves out Cs.", "No moments survive from a start with parallel spins.", "The band gap is indirect, from the zone-boundary point k = (0, 1, 0.5) to Γ. The least direct gap lies at Γ. Here k is in the reciprocal axes of the conventional cell."], "on_the_method": {"known_error": "On compounds with a large volume per atom in our tests, it missed measured formation enthalpies by 0.06 eV per atom and volumes by 1.7% on average. Its competing phases and elements may have used any of our builds. Put on one zero, their energies agreed within 0.13 meV per atom in nine of ten, but about one magnetic run in fifty ended in another state."}}, "run_times": {"relaxation_and_ground_state": ["The learned potential PET-MAD, first guess at the structure, which DFT may not use (16 atoms): 11 s on 4 vCPUs (AMD EPYC).", "r²SCAN+rVV10 single point, 2 runs (16 atoms): 26 s (96 k-points) and 32 s (24 k-points, spin-polarised) on 4 vCPUs (Intel Xeon).", "r²SCAN+rVV10 relaxation (16 atoms, 24 k-points, 5 steps): 13 s on 16 vCPUs (Intel Xeon).", "r²SCAN+rVV10 single point with band energies (16 atoms, 24 k-points, bands at 60 k-points): 12 s on 16 vCPUs (Intel Xeon).", "r²SCAN+rVV10 single point with band energies (16 atoms, 24 k-points, bands at 14 k-points): 17 s on 4 vCPUs (Intel Xeon).", "Together these used 12 vCPU-minutes."]}}